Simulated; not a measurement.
{"formula": "Cu2ZnGeSe4", "space_group": "I-4", "property": "relaxed structure and ground state", "method": {"name": "r²SCAN+rVV10", "program": "dft", "in_general": "The crystal is relaxed with density functional theory in a plane-wave PAW code, using r²SCAN+rVV10, with spin. That is r²SCAN, a meta-GGA functional, with the nonlocal rVV10 term for dispersion forces. DFT starts from a learned potential's guess (PET-MAD or PET-OMat) where that lies near the starting structure, and from the starting structure too where the guess goes far. A few collinear magnetic orders are tried wherever a moment survives, and the relaxation keeps the starting symmetry unless such an order lowers it. All this is at 0 K, for perfectly ordered crystals, without zero-point energy, spin–orbit coupling or a Hubbard U."}, "values": {"volume_Å3_per_atom": 21.47, "density_g_per_cm3": 5.62, "formation_energy_eV_per_atom": -0.425, "cohesive_energy_eV_per_atom": 3.53, "band_gap_eV": 0.33, "least_direct_gap_eV": 0.33, "magnetic_order": "none"}, "structure": {"cell": {"a": 5.573, "c": 11.058}, "sites": [["Cu", "2a", 0, 0, 0], ["Cu", "2c", 0, 0.5, 0.25], ["Zn", "2b", 0, 0, 0.5], ["Ge", "2d", 0, 0.5, 0.75], ["Se", "8g", 0.2457, 0.2455, 0.1254]], "relaxed_in": "r²SCAN+rVV10", "starting_structure": "a calculated one from the Open Quantum Materials Database", "before_relaxation": {"space_group": "I-4", "cell": {"a": 5.679, "c": 11.235}, "sites": [["Cu", "2a", 0, 0, 0], ["Cu", "2c", 0, 0.5, 0.25], ["Zn", "2b", 0, 0, 0.5], ["Ge", "2d", 0, 0.5, 0.75], ["Se", "8g", 0.2434, 0.2463, 0.1252]]}}, "notes_on_the_results": {"notes": ["Relaxed Cu₂ZnGeSe₄: space group I-4, 8 atoms in the primitive cell, 21.47 Å³ per atom, 5.62 g/cm³", "Neighbours: Cu1 has 4 Se at 2.38 Å [CuSe₄ tetrahedron]. Cu2 has 4 Se at 2.40 Å [CuSe₄ tetrahedron]. Zn has 4 Se at 2.44 Å [ZnSe₄ tetrahedron]. Ge has 4 Se at 2.40 Å [GeSe₄ tetrahedron]. Se has 2 Cu at 2.38 and 2.40 Å, 1 Ge at 2.40 Å and 1 Zn at 2.44 Å. The shortest Cu–Cu distance is 3.93 Å, Cu–Zn 3.93 Å, Cu–Ge 3.93 Å and Zn–Ge 3.93 Å.", "Formation energy: −0.425 eV per atom, from fcc Cu (space group Fm-3m), hcp Zn (space group P6_3/mmc), Ge (space group Fd-3m) and trigonal Se (space group P3_121).", "Magnetism: no moments survive from a start with parallel spins.", "Band gap (r²SCAN+rVV10): 0.33 eV, direct, at Γ."]}, "run_times": {"this_calculation": ["The learned potential PET-MAD, first guess at the structure, which DFT may not use (8 atoms): 13 s on 4 vCPUs (AMD EPYC).", "r²SCAN+rVV10 single point, 5 runs (8 atoms): from 7 s (75 k-points, light settings) to 13 s (256 k-points) on 4 vCPUs (AMD EPYC), summing to 49 s.", "r²SCAN+rVV10 relaxation (8 atoms, 5×5×5 k-mesh, 5 steps): 6 s on 16 vCPUs (AMD EPYC).", "r²SCAN+rVV10 single point with band energies (8 atoms, 128 k-points, bands at 126 k-points): 8 s on 16 vCPUs (AMD EPYC).", "r²SCAN+rVV10 single point with band energies, 2 runs (8 atoms, 128 k-points, bands at 3 k-points): 8 to 9 s each on 4 vCPUs (AMD EPYC).", "Together these used 9.0 vCPU-minutes."]}}